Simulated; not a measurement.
{"formula": "Sr2LaTa3O11", "space_group": "Immm", "property": "Seebeck coefficient against doping and temperature", "of": {"carriers": "electrons"}, "method": {"name": "Boltzmann equation at a constant relaxation time, on r²SCAN's bands with spin–orbit coupling", "program": "The DFT code and BoltzTraP2 26.3.1", "known_error": "In our only tests with gaps over 1 eV in r²SCAN, on three oxides and TiCoSb, whose gaps reach 2.2 eV, it fell short of all 14 measured coefficients, typically by a third. Our checks add no k-points between the lines that a note describes, so a value can occasionally be off by several times what they show, above all where many bands cross near an edge, as in a supercell."}, "notes": ["Each mass is that of one parabolic band with as many electrons and the same conductivity or Seebeck coefficient.", "While one sign of carrier conducts, the coefficient depends on how the relaxation time changes with energy, and not on its length. The second set of values has scattering in proportion to the density of states, which in doped crystals missed measurements by more, nearly always falling short, and sometimes had the wrong sign.", "The highest power factor is sought among the dopings of 10¹⁷ to 10²¹ per cm³ that give the coefficient the carriers' own sign, and leave the Fermi level within 0.5 eV of the gap.", "Doping only moves the Fermi level in the static crystal's bands, which is crude at 10²¹ per cm³. Phonon drag and polarons are left out, and whether the crystal can be so doped or so heated isn't calculated.", "The remaining notes are on the crystal's structure and ground state.", "In a wide-gap oxide of Ti, V, Nb, Ta, Mo or W, the gap in r²SCAN is typically 0 to 15% below the measured edge of absorption, by our tests."], "caution": "Some of these results are doubtful; see the notes after them.", "structure": {"cell": {"a": 3.956, "b": 5.705, "c": 21.598}, "sites": [["Sr", "4i", 0, 0, 0.2962], ["La", "2b", 0, 0.5, 0.5], ["Ta", "2d", 0.5, 0, 0.5], ["Ta", "4i", 0, 0, 0.1356], ["O", "2c", 0.5, 0.5, 0], ["O", "4j", 0.5, 0, 0.1207], ["O", "8l", 0, 0.2366, 0.0596], ["O", "8l", 0, 0.2376, 0.1948]], "relaxed_in": "r²SCAN", "starting_structure": "a calculated one from the Materials Project"}, "values": {"net_doping_per_cm3": [1e+18, 1e+19, 1e+20, 1e+21], "seebeck_coefficient_microvolt_per_K": {"300 K": [-589, -393, -214, -79], "600 K": [-700, -502, -307, -129], "900 K": [-748, -550, -353, -164]}, "seebeck_coefficient_with_scattering_by_density_of_states_microvolt_per_K": {"300 K": [-493, -297, -124, -73], "600 K": [-630, -432, -245, -111], "900 K": [-704, -506, -313, -147]}, "seebeck_coefficient_by_axis_microvolt_per_K": {"a": {"300 K": [-600, -404, -223, -79], "600 K": [-705, -507, -312, -131], "900 K": [-751, -552, -355, -164]}, "b": {"300 K": [-562, -366, -189, -81], "600 K": [-683, -485, -293, -124], "900 K": [-744, -546, -350, -169]}, "c": {"300 K": [-496, -299, -114, -41], "600 K": [-606, -408, -216, -67], "900 K": [-664, -465, -270, -95]}}, "conductivity_over_relaxation_time_1e18_per_ohm_m_s": {"300 K": [0.02, 0.2, 1.8, 14], "600 K": [0.015, 0.15, 1.5, 13], "900 K": [0.014, 0.14, 1.4, 13]}, "conductivity_over_relaxation_time_by_axis_1e18_per_ohm_m_s": {"a": {"300 K": [0.049, 0.49, 4.6, 37], "600 K": [0.04, 0.4, 4.0, 36], "900 K": [0.037, 0.37, 3.7, 35]}, "b": {"300 K": [0.0069, 0.068, 0.58, 3.6], "600 K": [0.0045, 0.045, 0.43, 3.5], "900 K": [0.0039, 0.038, 0.38, 3.4]}, "c": {"300 K": [0.004, 0.038, 0.25, 0.63], "600 K": [0.0014, 0.014, 0.12, 0.56], "900 K": [0.00084, 0.0084, 0.078, 0.48]}}, "fermi_level_above_the_conduction_band_bottom_eV": {"300 K": [-0.1, -0.04, 0.02, 0.13], "600 K": [-0.28, -0.16, -0.04, 0.12], "900 K": [-0.48, -0.3, -0.12, 0.1]}, "conductivity_mass_in_electron_masses": {"300 K": [1.4, 1.4, 1.5, 2.1], "600 K": [1.8, 1.8, 1.9, 2.1], "900 K": [2.0, 2.0, 2.0, 2.2]}, "seebeck_mass_in_electron_masses": {"300 K": [2.1, 2.1, 2.3, 2.7], "600 K": [2.5, 2.5, 2.5, 2.5], "900 K": [2.4, 2.4, 2.4, 2.3]}, "highest_power_factor_over_relaxation_time_1e10_W_per_m_K2_s": {"300 K": 11, "600 K": 23, "900 K": 35}, "doping_at_that_power_factor_per_cm3": {"300 K": 4e+20, "600 K": 7e+20, "900 K": 1e+21}, "seebeck_coefficient_at_that_power_factor_microvolt_per_K": {"300 K": -130, "600 K": -160, "900 K": -167}, "gap_of_these_bands_eV": 3.51}, "ground_state": {"method": "r²SCAN", "program": "dft", "energy_above_hull_meV_per_atom": 24, "magnetic_order": "none"}, "notes_on_the_results": {"notes": ["The bands have a gap of 3.51 eV, against a gap of 3.59 eV without spin–orbit coupling. r²SCAN puts empty f bands too low and filled ones too high, so these results would be unreliable if the narrow f bands of La lay near a band edge, which this calculation doesn't tell.", "Within 0.3 eV of their bottom, the conduction bands have minima at Γ (one valley) and at Γ (one valley, 0.10 eV higher).", "The sums count the calculated bands' states within 1.2 eV of the band edges, with BoltzTraP2's limit on the Fermi function's argument (fd._FD_XMAX) set to 60. For the second set, our script finds the mean squared velocity at each energy in bins of 0.005 meV, on up to eight randomly shifted k-meshes.", "BoltzTraP2 interpolated the bands from 601 k-points that symmetry leaves distinct, and misses further points near the edges by about 1 meV. The crystal's lattice planes lie up to 10.8 Å apart, so each k-point near a band edge was put on a line of 16 across the zone, at right angles to those planes. As a check, the sums were repeated with lines of half as many, and with a Fourier series that is smoother from one line to the next, each time with other random shifts. That changes the given tables of Seebeck coefficients and conductivities by 1% or less, with a coefficient's size taken as at least 86 μV/K and at most 500.", "The values without an axis are for grains of all orientations side by side. It can conduct under 5% as well along c as it does at best, so the coefficient there is of little use."]}, "run_times": {"this_property": ["r²SCAN+SOC single point with band energies, 5 runs (17 atoms, 40 k-points): from 12 s (bands at 4 k-points) to 3.3 min (bands at 230 k-points) on 16 vCPUs, summing to 5.8 min.", "BoltzTraP2, band interpolation and Boltzmann transport, 3 runs (17 atoms, 16 bands): from 23 s (335 irreducible k-points) to 33 s (601 irreducible k-points) on 4 vCPUs (AMD EPYC), summing to 88 s.", "BoltzTraP2, band interpolation and search for valleys (17 atoms, 16 bands, 146 irreducible k-points): 3 s on 4 vCPUs (AMD EPYC).", "Together these used 99 vCPU-minutes."]}}